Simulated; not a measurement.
{"formula": "Sr3PbNiO6", "space_group": "R-3c", "property": "electric field gradients and quadrupole couplings", "method": {"name": "r²SCAN+U (U = 2.4 eV on Ni)", "program": "our DFT code", "known_error": "In our tests on 74 crystals, none a known magnet or with a U, 83 quadrupole couplings lay typically 10% from the measured ones, but small ones can be far off, and in four salts with nearly degenerate d orbitals Fe's Mössbauer splittings were mostly 1.6 to 3 times too large."}, "notes": ["The gradients are for atoms at rest. Vzz is the tensor's principal value of largest size. A coupling is the size of eQVzz/h, for the isotope's tabulated quadrupole moment Q (Stone, IAEA, INDC(NDS)-0833, 2021).", "Spin–orbit coupling is left out, which can move the gradients at and beside Pb. In our tests it moved some heavy elements' by next to nothing, and Bi's in Bi₂Se₃ by over half.", "The gradient at Ni is less sure than the known error says. In our repeats of gradients over 0.3 × 10²¹ V/m² that passed our other checks, our DFT code's and VASP's sizes differed by over a quarter at 17 of 48 sites of Ni and 12 of 44 of Ir, against 4% of all others.", "We haven't compared a gradient at Pb with measurement, so the known error doesn't cover it.", "The gradients are those of the magnetic state, whose order, uneven filling of the orbitals or slight distortion can give a site a gradient or an asymmetry that the structure's symmetry forbids. Where it makes a site's atoms differ, the largest is given. An NQR line leaves out the hyperfine field of that order, which would split it.", "The remaining notes are on the crystal's structure and ground state.", "In our tests on oxides of divalent Mn or Ni, the gap in r²SCAN with a U was mostly too narrow, by up to 1.8 eV.", "r²SCAN+U can choose the wrong magnetic order, or give one to a crystal that really has none."], "structure": {"cell": {"a": 9.711, "c": 11.369}, "sites": [["Sr", "18e", 0.3723, 0, 0.25], ["Pb", "6a", 0, 0, 0.25], ["Ni", "6b", 0, 0, 0], ["O", "36f", 0.0202, 0.1766, 0.3836]], "relaxed_in": "r²SCAN+U (U = 2.4 eV on Ni)", "starting_structure": "a calculated one from the Materials Project"}, "values": {"sites": {"Sr": {"Vzz_1e21_V_per_m2": 5.2, "asymmetry": 0.61, "isotope": "87Sr", "quadrupole_coupling_size_MHz": 38.4, "highest_NQR_line_MHz": 6.2}, "Pb": {"Vzz_1e21_V_per_m2": -18.8, "asymmetry": 0.0}, "Ni": {"Vzz_1e21_V_per_m2": 0.82, "asymmetry": 0.0, "isotope": "61Ni", "quadrupole_coupling_size_MHz": 3.2, "highest_NQR_line_MHz": 1.6}, "O": {"Vzz_1e21_V_per_m2": 6.91, "asymmetry": 0.47, "Vzz_axis": "towards a neighbouring Pb", "isotope": "17O", "quadrupole_coupling_size_MHz": 4.28, "highest_NQR_line_MHz": 1.23}}}, "ground_state": {"method": "r²SCAN+U", "program": "our DFT code", "energy_above_hull_meV_per_atom": 0, "magnetic_order": "antiferromagnetic"}, "notes_on_the_results": {"notes": ["By Löwdin's projections, O's p orbital along the axis of Vzz holds 1.54 electrons, and the two across it 1.73 each on average. These counts move charge from anions to cations, so they compare only between sites with like neighbours, and to about 0.03 electron. In our tests an imbalance of under 0.2 electron followed the gradient poorly."]}, "run_times": {"this_property": ["Our DFT code, r²SCAN+U single point with electric field gradients (44 atoms, 64 k-points, spin-polarised): 93 s on 16 vCPUs (AMD EPYC).", "Our DFT code, r²SCAN+U single point (44 atoms, 64 k-points, spin-polarised): 84 s on 16 vCPUs (AMD EPYC).", "Together these used 47 vCPU-minutes."]}}